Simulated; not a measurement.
{"formula": "Ga27As26N", "space_group": "F-43m", "property": "band gap under pressure", "method": {"name": "r²SCAN, from cells of slightly less and more volume with the shape and atoms relaxed, at 0 K", "program": "dft", "known_error": "In our tests of r²SCAN on nine mostly stiff crystals without moments, the gap's dE/d ln V was on average 1.0 eV from the measured one and its dE/dP 7 meV per GPa, though a soft crystal's error per GPa can be many times that."}, "caution": "The crystal's structure or ground state is in some doubt; see the notes after the results.", "structure": {"cell": {"a": 16.871}, "sites": [["Ga", "4a", 0, 0, 0], ["Ga", "16e", 0.3213, 0.3213, 0.3213], ["Ga", "16e", 0.6671, 0.6671, 0.6671], ["Ga", "24f", 0.3336, 0, 0], ["Ga", "48h", 0.1663, 0.1663, 0.0005], ["As", "16e", 0.5837, 0.5837, 0.5837], ["As", "16e", 0.9167, 0.9167, 0.9167], ["As", "24g", 0.5829, 0.25, 0.25], ["As", "48h", 0.0863, 0.0863, 0.2503], ["N", "4c", 0.25, 0.25, 0.25]], "relaxed_in": "r²SCAN", "starting_structure": "a calculated one from the Open Quantum Materials Database"}, "values": {"gap_slope_with_pressure_meV_per_GPa": 40.2, "gap_slope_with_log_volume_eV": -2.98, "least_direct_gap_slope_with_log_volume_eV": null, "hydrostatic_bulk_modulus_GPa": 74.1}, "ground_state": {"method": "r²SCAN", "program": "dft", "energy_above_hull_meV_per_atom": 34, "band_gap_eV": 0.17, "magnetic_order": "none"}, "notes_on_the_results": {"notes": ["With 1% less and more volume (steps of 0.01 in ln V), and the shape and atoms relaxed, the pressure changes by +0.76 and −0.72 GPa, which is a bulk modulus of 74.1 GPa.", "The r²SCAN gap changes by +29 meV when squeezed and by −30 meV when stretched, so dE/d ln V is −2.98 eV and dE/dP is 40.2 meV per GPa.", "The least direct gap is given no slope, since the cell folds the bands of a smaller one.", "The remaining notes are on the crystal's structure and ground state.", "In r²SCAN, a gap as narrow as this crystal's is often half the real one, or less."]}, "run_times": {"this_property": ["r²SCAN relaxation in a fixed cell, 3 runs (54 atoms, 4×4×4 k-mesh): from 79 s (4 steps) to 2.5 min (3 steps) on 16 vCPUs (Intel Xeon), summing to 6.2 min.", "r²SCAN single point with band energies, 3 runs (54 atoms, 3×3×3 k-mesh, bands at 22 k-points): 49 to 82 s each on 16 vCPUs, summing to 3.5 min.", "Together these used 2.6 vCPU-hours."]}}